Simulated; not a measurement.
{"formula": "HfTe2", "space_group": "P-3m1", "property": "phonon spectrum", "method": {"name": "harmonic phonons by finite displacements in r²SCAN+rVV10", "program": "The DFT code for the forces and phonopy 4.13 for the interpolation, with our own scripts for the force constants and sums", "known_error": "In our tests on crystals that r²SCAN makes metals without moments, the entropy at 298 K was typically 2% from the measured one and at worst 13% too low (13 crystals), the highest optical frequency at Γ, without any longitudinal shift, typically 4% and at worst 14% (14), and the zone's boundary wasn't tested."}, "notes": ["The force constants are from frozen waves at 4 distinct wavevectors, on a superlattice that is at least 7 Å across. The softest waves were calculated again with more k-points.", "The electrons are smeared by 0.15 eV, which weakens any anomaly that comes from the Fermi surface.", "The sums over the modes are given whether or not the crystal survives to each temperature, and leave out anharmonicity, thermal expansion and the electrons' part.", "The k-points can move a metal's low modes far: in our tests a denser mesh raised one by half in one metal, and made a large imaginary one real in another.", "An instability that the Fermi surface causes between the calculated wavevectors could be missed, as could a weak one to a uniform strain.", "The Debye temperature is that of a Debye spectrum with the same mean frequency, and can lie far from the usual one, which rests on the sound waves.", "The dispersion's lines are in the reciprocal axes of the conventional cell, and run from Γ up to the wave that doubles the primitive cell. A point with * is interpolated, which is least sure for the lowest branches, and can make a real mode imaginary. On a superlattice under 10 Å across, a low mode with * can be off by half or more, as one was in our test of HfVGe.", "The values leave out spin–orbit coupling."], "caution": "Some of these results are doubtful; see the notes after them.", "structure": {"cell": {"a": 3.977, "c": 6.757}, "sites": [["Hf", "1a", 0, 0, 0], ["Te", "2d", "1/3", "2/3", 0.258]], "relaxed_in": "r²SCAN+rVV10", "starting_structure": "a calculated one from the Materials Project"}, "values": {"has_imaginary_modes": false, "highest_frequency_cm-1": 189, "optical_frequencies_at_gamma_cm-1": [94, 94, 107, 107, 148, 181], "frequencies_at_zone_boundary_cm-1": {"A": [21, 21, 35, 95, 95, 105, 105, 142, 189], "L": [56, 56, 75, 84, 110, 126, 140, 144, 169], "M": [58, 60, 80, 86, 108, 127, 141, 142, 172]}, "dispersion_cm-1": {"(ζ, 0, 0)": {"ζ = 0": [0, 0, 0, 94, 94, 107, 107, 148, 181], "ζ = 1/8*": [22, 31, 48, 93, 98, 104, 111, 149, 176], "ζ = 1/4*": [42, 52, 81, 91, 99, 109, 122, 153, 166], "ζ = 3/8*": [56, 58, 84, 87, 104, 123, 135, 146, 168], "ζ = 1/2": [58, 60, 80, 86, 108, 127, 141, 142, 172]}, "(ζ, ζ, 0)": {"ζ = 0": [0, 0, 0, 94, 94, 107, 107, 148, 181], "ζ = 1/6*": [46, 61, 84, 95, 98, 114, 123, 156, 160], "ζ = 1/4*": [58, 70, 84, 102, 109, 126, 133, 148, 159], "ζ = 1/3*": [59, 79, 79, 116, 116, 117, 139, 150, 150], "ζ = 1/2": [58, 60, 80, 86, 108, 127, 141, 142, 172]}, "(0, 0, ζ)": {"ζ = 0": [0, 0, 0, 94, 94, 107, 107, 148, 181], "ζ = 1/8*": [8, 8, 13, 94, 94, 107, 107, 147, 182], "ζ = 1/4*": [15, 15, 24, 94, 94, 106, 106, 145, 185], "ζ = 3/8*": [19, 19, 32, 95, 95, 105, 105, 143, 188], "ζ = 1/2": [21, 21, 35, 95, 95, 105, 105, 142, 189]}}, "density_of_states": {"bin_width_cm-1": 10, "percent_of_modes": [0, 0, 1, 2, 3, 11, 5, 3, 11, 9, 10, 6, 9, 6, 9, 5, 6, 2, 1]}, "mean_frequency_cm-1": 105, "mean_frequency_by_element_cm-1": {"Hf": 93, "Te": 111}, "debye_temperature_of_the_mean_frequency_K": 201, "widest_gap_cm-1": 0, "zero_point_energy_meV_per_atom": 19.5, "vibrational_free_energy_meV_per_atom": {"50 K": 18, "100 K": 11, "200 K": -17, "298 K": -58, "600 K": -226, "1000 K": -509}, "vibrational_entropy_J_per_K_mol_atoms": {"50 K": 7.4, "100 K": 19.1, "200 K": 34.6, "298 K": 44.2, "600 K": 61.4, "1000 K": 74.1}, "isochoric_heat_capacity_J_per_K_mol_atoms": {"50 K": 12.7, "100 K": 20.4, "200 K": 23.7, "298 K": 24.4, "600 K": 24.8, "1000 K": 24.9}, "isochoric_specific_heat_at_298_K_J_per_g_K": 0.168, "mean_on_site_force_constant_N_per_m": {"Hf": 112, "Te": 100}, "rms_displacement_along_one_axis_at_298_K_Å": {"Hf": 0.097, "Te": 0.09}, "rms_displacement_along_one_axis_at_0_K_Å": {"Hf": 0.036, "Te": 0.037}, "rms_displacement_by_axis_at_298_K_Å": {"Hf": {"c": 0.106, "perpendicular to c": 0.092}, "Te": {"c": 0.093, "perpendicular to c": 0.088}}}, "ground_state": {"method": "r²SCAN+rVV10", "program": "dft", "energy_above_hull_meV_per_atom": 0, "magnetic_order": "none"}, "notes_on_the_results": {"notes": ["The zone's boundary is listed only where a wave doubles the cell. The softest mode there has 56% of its kinetic energy on Te and 44% on Hf, and moves the atoms mostly perpendicular to c.", "The spectrum has no gap wider than 6 cm⁻¹.", "The displacements are rough, since they rest on long waves that slide layers, chains or molecules past one another.", "It's calculated as a metal, without LO–TO splitting, so if the real crystal has a gap, the top of each band of modes may be too low.", "The remaining notes are on the crystal's structure and ground state.", "Spin–orbit coupling takes the ground state's density of states at the Fermi level from 0.12 to 0.21 per eV per atom."]}, "run_times": {"this_property": ["r²SCAN+rVV10 single point, 2 runs (3 atoms): 20 s (1,944 k-points) and 35 s (3,600 k-points) on 4 vCPUs.", "r²SCAN+rVV10 single point, 17 runs: from 27 s (3 atoms, 1,944 k-points) to 2.3 min (6 atoms, 1,800 k-points) on 16 vCPUs (AMD EPYC), summing to 17 min.", "phonopy, phonon spectrum and thermal properties from given force constants (3 atoms): 1 s on 4 vCPUs (Intel Xeon).", "phonopy, phonon density of states from given force constants (3 atoms): 1 s on 4 vCPUs (Intel Xeon).", "phonopy, phonon dispersion from given force constants (3 atoms): 1 s on 4 vCPUs (Intel Xeon).", "Together these used 4.7 vCPU-hours."]}}